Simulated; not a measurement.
{"formula": "CeO2", "space_group": "Fm-3m", "property": "the elastic constants, and the bulk, shear and Young's moduli", "method": {"name": "small strains, starting from the crystal as relaxed in LAK", "program": "VASP 6.6.1", "run_in": "LAK", "as_run": ["VASP strained the relaxed crystal, in LAK."], "in_general": "The cell is strained slightly along each independent direction, its atoms are relaxed, and the elastic constants are read from the stresses, in the ground state's own method and magnetic order. The moduli are Hill's means for a dense polycrystal at 0 K. They say how a perfect crystal gives at first, and nothing of when it yields or breaks. Our DFT code, VASP or ABINIT gives the forces and stresses, and our own scripts fit the constants to them. Outside our DFT code they also relax the atoms, and they correct VASP's stress for its cutoff."}, "notes": ["VASP strained the relaxed crystal, in LAK."], "values": {"bulk_modulus_in_GPa": 179, "shear_modulus_in_GPa": 68, "Young's_modulus_in_GPa": 181}, "structure": {"cell": {"a": 5.495}, "sites": [["Ce", "4a", 0, 0, 0], ["O", "8c", 0.25, 0.25, 0.25]], "relaxed_in": "LAK", "starting_structure": "a measured one from the Crystallography Open Database"}, "notes_on_the_results": {"notes": ["Elastic constants in GPa (atoms relaxed under strains of about 1%): C₁₁ = 347, C₁₂ = 95.7, C₄₄ = 43.9.", "A polycrystal, by Hill's mean: bulk modulus 179 GPa, shear modulus 68.0 GPa, Young's modulus 181 GPa, Poisson's ratio 0.33."]}, "run_times": {"this_calculation": ["The learned potential PET-OMat, finite-difference Hessian to precondition DFT's relaxation, 2 runs (3 atoms): 9 s each on 4 vCPUs (Intel Xeon).", "VASP, LAK relaxation in a fixed cell for the elastic constants, 2 runs (3 atoms, 432 k-points, 2 steps): 65 to 77 s each on 4 vCPUs (AMD EPYC).", "Together these used 11 vCPU-minutes."]}}